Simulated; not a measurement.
{"formula": "Ca2Ni4As3P", "space_group": "P-4m2", "property": "relaxed structure and formation energy", "method": {"name": "r²SCAN", "program": "dft", "known_error": "On compounds other than oxides and halides in our tests, it missed measured formation enthalpies by 0.06 eV per atom and volumes by 1.6% on average. Its competing phases and elements may have used any of our builds. Put on one zero, their energies agreed within 0.13 meV per atom in nine of ten, but about one magnetic run in fifty ended in another state."}, "notes": ["A learned potential took the relaxation's first steps, and DFT finished it. No distortion of lower symmetry was looked for, except any that an order of spins or orbitals brings, so the crystal may be unstable against one.", "The hull is built from a list of measured and predicted phases of these elements, in the same method. Most of those were relaxed by a learned potential and then loosely by DFT, which in a few left the potential's cell as it was.", "In our tests the cohesive energies of 22 transition metals missed by 0.4 eV per atom on average, and a compound carries its elements' errors in proportion.", "The states at the Fermi level are averaged over about 0.1 eV.", "A label such as Ni1 counts that element's sites, in the structure's order.", "Our list of phases has no other structure of this formula, so none was compared."], "values": {"formation_energy_eV_per_atom": -0.749, "energy_above_hull_meV_per_atom": 38, "cohesive_energy_eV_per_atom": 4.23, "band_gap_eV": 0.0, "states_at_fermi_level_per_eV_per_atom": 0.6, "unenhanced_sommerfeld_coefficient_mJ_per_K2_per_mol_of_atoms": 1.4, "density_g_per_cm3": 6.02, "volume_Å3_per_atom": 15.74, "magnetic_order": "none", "dimensions_of_bonding": 3, "is_polar": false, "nearest_neighbours_Å": {"Ni–As": 2.31, "Ni–P": 2.31, "Ca–As": 3.1}, "neighbours": {"Ca": "6 As at 3.10 Å and 2 P at 3.10 Å [1 more As at 3.66 Å]", "Ni1 and Ni2": "4 As at 2.40 Å and 4 Ni at 2.89 Å [NiAs₄ tetrahedron, angles 106 to 116°]", "Ni3": "3 As (2 at 2.31 and 1 at 2.38 Å) and 2 P at 2.31 Å [distorted NiAs₃P₂ square pyramid]", "As1": "4 Ni at 2.31 Å and 4 Ca at 3.10 Å", "As2": "5 Ni (1 at 2.38 and 4 at 2.40 Å) and 4 Ca at 3.10 Å", "P": "4 Ni at 2.31 Å and 4 Ca at 3.10 Å"}, "shortest_distances_of_other_pairs_Å": {"Ca–Ni": 3.14}, "lowest_mixture_of_other_formulas": [{"formula": "CaNi2As2", "space_group": "I4/mmm", "share_of_atoms": 0.556, "formation_energy_eV_per_atom": -0.726, "structure_is_from": "the Materials Project"}, {"formula": "CaNi5P3", "space_group": "Cmcm", "share_of_atoms": 0.3, "formation_energy_eV_per_atom": -0.77, "structure_is_by_analogy": true}, {"formula": "CaAs", "space_group": "P-62m", "share_of_atoms": 0.111, "formation_energy_eV_per_atom": -1.288, "structure_is_from": "the Materials Project"}, {"formula": "NiAs2", "space_group": "Pnnm", "share_of_atoms": 0.033, "formation_energy_eV_per_atom": -0.28, "structure_is_from": "the Materials Project"}], "energy_above_that_mixture_meV_per_atom": 38}, "structure": {"cell": {"a": 4.08, "c": 9.451}, "sites": [["Ca", "2g", 0, 0.5, 0.2533], ["Ni", "1a", 0, 0, 0], ["Ni", "1b", 0.5, 0.5, 0], ["Ni", "2g", 0, 0.5, 0.6148], ["As", "1c", 0.5, 0.5, 0.5], ["As", "2g", 0, 0.5, 0.8662], ["P", "1d", 0, 0, 0.5]], "relaxed_in": "r²SCAN", "before_relaxation": {"source": "a calculated one from the Alexandria database", "space_group": "P-4m2", "cell": {"a": 4.124, "c": 9.497}, "sites": [["Ca", "2g", 0, 0.5, 0.2527], ["Ni", "1a", 0, 0, 0], ["Ni", "1b", 0.5, 0.5, 0], ["Ni", "2g", 0, 0.5, 0.6156], ["As", "1c", 0.5, 0.5, 0.5], ["As", "2g", 0, 0.5, 0.8663], ["P", "1d", 0, 0, 0.5]]}}, "notes_on_the_results": {"notes": ["Through its 6 As and 2 P, Ca shares faces with 4 Ca and 5 Ni, edges with 4 Ca and 4 Ni, and corners with 4 Ca and 12 Ni. Through their 4 As, Ni1 and Ni2 each share edges with 4 Ca and 4 Ni, and corners with 8 Ca and 8 Ni (Ni–As–Ni 116 to 122°). Through its 3 As and 2 P, Ni3 shares faces with 5 Ca, edges with 4 Ni, and corners with 4 Ca and 8 Ni (Ni–As/P–Ni 122 to 124°).", "The formation energy is relative to fcc Ca, ferromagnetic fcc Ni, black As (not its usual form) and black P (measured enthalpies usually start from red P or else from white P, which lies higher).", "No lower state came from starting with parallel or opposed spins. The first, coarse run had moments, which died in the relaxation."]}, "run_times": {"relaxation_and_ground_state": ["The learned potential PET-OMat, first guess at the structure, which DFT may not use (10 atoms): 10 s on 4 vCPUs (AMD EPYC).", "r²SCAN single point, 10 runs: from 12 s (10 atoms, 196 k-points, light settings) to 60 s (20 atoms, 98 k-points, spin-polarised, light settings) on 4 vCPUs (AMD EPYC), summing to 3.9 min.", "r²SCAN single point, 2 runs (20 atoms, spin-polarised, light settings): 22 s (108 k-points) and 37 s (128 k-points) on 16 vCPUs (AMD EPYC).", "r²SCAN relaxation, 3 runs (10 atoms): from 17 s (576 k-points, 4 steps) to 22 s (256 k-points, spin-polarised, 5 steps) on 16 vCPUs (AMD EPYC), summing to 59 s.", "r²SCAN single point with band energies (10 atoms, 294 k-points, bands at 148 k-points): 17 s on 16 vCPUs (AMD EPYC).", "Together these used 52 vCPU-minutes."]}}